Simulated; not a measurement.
{"formula": "Rb6BaBr8", "space_group": "Fm-3m", "property": "band gap", "method": {"name": "HSE06, without phonons or spin–orbit coupling, but for the values that name the coupling", "program": "dft"}, "notes": ["The change that spin–orbit coupling makes to the gap is from HSE06 made self-consistent with it."], "values": {"band_gap_eV": 5.66, "gap_type": "direct", "valence_top_at": "Γ", "conduction_bottom_at": "Γ", "least_direct_gap_eV": 5.66, "band_gap_with_spin_orbit_eV": 5.49, "least_direct_gap_with_spin_orbit_eV": 5.49}, "structure": {"cell": {"a": 13.718}, "sites": [["Rb", "24d", 0, 0.25, 0.25], ["Ba", "4a", 0, 0, 0], ["Br", "8c", 0.25, 0.25, 0.25], ["Br", "24e", 0.233, 0, 0]], "relaxed_in": "r²SCAN+rVV10", "starting_structure": "a calculated one from the Alexandria database"}, "ground_state": {"method": "r²SCAN+rVV10", "program": "dft", "energy_above_hull_meV_per_atom": 37, "band_gap_eV": 5.02, "magnetic_order": "none"}, "notes_on_the_results": {"on_the_method": {"known_error": "In our tests on ten ionic halides to which it gave 4 to 6 eV, HSE06 was 1.1 to 2.6 eV narrower than the measured band gap."}}, "run_times": {"this_property": ["HSE06 single point with band energies (15 atoms, 2×2×2 k-mesh, bands at 1 k-point): 12 s on 16 vCPUs (AMD EPYC).", "r²SCAN+SOC single point with band energies (15 atoms, 2×2×2 k-mesh, with a search for the band edges over many further k-points): 10 s on 16 vCPUs (AMD EPYC).", "HSE06+SOC single point (15 atoms, 2×2×2 k-mesh): 31 s on 16 vCPUs (AMD EPYC).", "r²SCAN single point, 2 runs (15 atoms): 3 s (16 k-points) and 5 s (4×4×4 k-mesh) on 4 vCPUs (AMD EPYC).", "r²SCAN single point with band energies, 2 runs (15 atoms, 16 k-points): 12 s (bands at 2 k-points) and 28 s (bands at 22 k-points) on 4 vCPUs (AMD EPYC).", "Together these used 17 vCPU-minutes."]}}